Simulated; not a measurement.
{"fragment": "NH2", "formula": "H2N", "covered_by": "F*, 12 in the cell, or 11.8 a nm²", "face": "Ru(0001)", "about": "Part of a network of reactions for the thermal atomic layer deposition of Ru on itself. The slab was cut from the crystal at rev-vdW-DF2's lattice (a = 2.711, c = 4.276 Å), and is 6.4 Å thick, with its lowest 50% of atoms held. In rev-vdW-DF2's tests of this slab with Cl, CO and an adatom, a finer k-mesh than the energies' moved an energy of adsorption by up to 0.01 eV (0.5%), a wider cell (where the site was the same) by 0.01 eV (0.6%), and more held layers by 0.07 eV (3.3%), where the percentages are of those energies' mean size.", "method": "Plane-wave PAW DFT in our DFT code. rev-vdW-DF2 made the structures and vibrations, from starts that learned potentials proposed, and r²SCAN+rVV10, optB88-vdW and RPBE are single points on those structures. optB88-vdW is close kin to rev-vdW-DF2, so their agreement shows little. RPBE has no dispersion, so it binds large fragments too weakly, to the slab and to each other. A star marks what is adsorbed. Energies are electronic, with no zero-point energy unless they say so. PET-MAD ran with D3 dispersion. The slab is Ru64, with its lowest 32 atoms held, in a cell of 1.02 nm² by 22.5 Å, with a dipole correction. Its k-mesh is 2×2 shifted for structures and 3×3 shifted for energies, which are extrapolated from a Gaussian smearing of 0.2 eV. Each energy had a search for lower electronic states. rev-vdW-DF2's also tested for a magnet, and the other methods have spin only where it found one. In a bond or a structure the slab's atoms are marked (s) and the layer's (l), and z is from the slab's highest atom under the layer alone. Atoms count as bonded within 1.22 times the sum of their covalent radii plus 0.1 Å, and hollows of different stacking aren't told apart. Wavenumbers are with the slab held still, so by the reduced mass the stretch of a bond to one of its atoms is too low, by up to about half where that atom is much the lighter. The layer is held still too, so the stretch of a heavy atom's bond to one of its light atoms can be several times too low. The layer's copies are spectators, and whatever the equation names is added to them. Every structure has that same count, which stay whole on the slab but are arranged anew, and its energy is taken against the layer alone, as its own search arranged it, which needn't be the lowest way. What is added can squeeze the spectators into the rest of a small cell, which can cost more than on a wide face at this coverage. Only a metal atom that is added, bare or in a complex, may bond to spectators, and not if one of its ligands is their like. Any other bond to one counts as another species, and so as another step. Whether such a layer would form, or last at a process's temperature, isn't tested here.", "the_layer_alone_in_rev-vdW-DF2": {"copies_by_their_bonds": {"F to 3 Ru": 8, "F to 1 Ru": 4}}, "known_errors": ["Against 9 binding energies of H, O and small molecules on Ru, Rh and Ir, derived from measurements, the mean absolute error was 0.33 eV (29% of the mean size) in rev-vdW-DF2, 0.49 (43%) in r²SCAN+rVV10, 0.33 (29%) in optB88-vdW and 0.29 (25%) in RPBE. In rev-vdW-DF2, all of them were too strong. RPBE's error is mostly that of NH₃ and two alkanes, which it binds too weakly or not at all. In rev-vdW-DF2, 7 differences between them of over 0.2 eV (0.61 on average) were 25% off, and 100% had the right sign. So rev-vdW-DF2 missed our pass mark (0.2 eV and 25%, with differences under 50% off and 85% right in sign). Trends between faces are barely tested. No measured case had a halogen, a precursor or a large ligand, or was on Mo or a compound.", "That check is of clean faces. Among spectators only two values were checked, water's binding among O on Ru and CO's barrier to burning among O on Rh (with 0.44 of a layer, against the measured 0.5), and the mean absolute error was 0.18 eV (20% of the mean size) in rev-vdW-DF2, 0.33 (37%) in r²SCAN+rVV10, 0.18 (21%) in optB88-vdW and 0.27 (30%) in RPBE. These are too few for a pass.", "A lower arrangement may exist. A fragment that is no step's reactant has seldom had such a start.", "Of 161 random states and tops on covered faces, a search twice as long from another seed found one lower by over 0.1 eV for 29 (18%), by 1.12 eV at most, and only a higher one for 25. It found one for 1 of the 2 that had none.", "In 14 random cases with no spin in the narrower cells, VASP's r²SCAN+rVV10 gave the saddles' heights over their two ends within 0.008 eV of this program's on average (1.0% of their mean size), and 0.04 eV at worst."], "search": "The learned potential PET-MAD relaxed 72 starts, and then 32 changes to the lowest. Some were set aside, as it bonded to a spectator (14 starts). Another learned potential relaxed the lowest again. DFT relaxed 4 of the proposed structures.", "reaction": "NH3(g) → NH2* + 0.5 H2(g)", "its_energy_eV": {"covered": {"rev-vdW-DF2": -0.43, "r²SCAN+rVV10": -0.59, "optB88-vdW": -0.38, "RPBE": 0.42, "range": "1.01 eV, 222% of their mean size (0.21 eV without RPBE)", "signs": "differ, but only by RPBE's"}, "clean": {"rev-vdW-DF2": -0.75, "r²SCAN+rVV10": -0.81, "optB88-vdW": -0.73, "RPBE": -0.18}}, "rise_from_the_clean_face_eV": {"rev-vdW-DF2": 0.32, "r²SCAN+rVV10": 0.22, "optB88-vdW": 0.36, "RPBE": 0.6, "range": "0.38 eV, 101% of their mean size (0.14 eV without RPBE)", "signs": "agree"}, "in_rev-vdW-DF2": {"bonded": "N to 2 Ru", "bonded_on_the_clean_face": "N to 2 Ru", "bonds_to_the_slab_Å": {"N1–Ru(s)": [2.05, 2.05]}, "own_bonds_Å": {"N1–H2": 1.03, "N1–H3": 1.04}, "bader_charge_e": -0.08, "bader_charges_e": {"N1": -1.02, "H2": 0.46, "H3": 0.48}, "work_function_eV": {"the_layer_alone": 7.5, "with_it": 7.14}, "wavenumbers_cm-1": "374 383 554 831 840 896 1429 3135 3256", "to_the_nearest_spectators_Å": ["H3–F(l) 1.69", "H2–F(l) 1.79", "N1–F(l) 2.89"], "structure_Å": "N1 0.00 0.00 1.68; H2 0.76 -0.44 2.23; H3 -0.75 0.43 2.26; Ru(s) -0.62 -1.10 0.07; Ru(s) 0.64 1.08 0.07; F(l) -2.18 1.26 1.87; F(l) 2.28 -1.32 1.87; F(l) 2.09 1.99 1.41"}, "run_times": ["a search for a fragment's layers with the learned potential PET-MAD (88 atoms): 1,569 s on 16 vCPUs (AMD EPYC).", "anneals by molecular dynamics, and relaxations with a learned potential, and not DFT (76 atoms): 120 s on one shared H100.", "relaxations with a learned potential, and not DFT, 2 runs (76 to 79 atoms): 2 s each on one shared H100.", "rev-vdW-DF2 relaxation of a slab in our DFT code, 8 runs (76 to 79 atoms): 44 to 134 s each on 16 vCPUs (AMD EPYC, Intel Xeon).", "rev-vdW-DF2 single point on a slab in our DFT code, with a search for lower electronic states, 3 runs (76 to 79 atoms): 32 to 861 s each on 16 vCPUs (AMD EPYC, Intel Xeon).", "a search for a fragment's poses with the learned potential PET-MAD (67 atoms): 60 s on 16 vCPUs (AMD EPYC).", "a search for a fragment's poses among spectators with the learned potential PET-MAD (79 atoms): 237 s on 16 vCPUs (AMD EPYC).", "r²SCAN+rVV10 single point on a slab in our DFT code, with a search for lower electronic states, 2 runs (76 to 79 atoms): 122 to 298 s each on 16 vCPUs (AMD EPYC, Intel Xeon).", "optB88-vdW single point on a slab in our DFT code, with a search for lower electronic states, 2 runs (76 to 79 atoms): 39 to 67 s each on 16 vCPUs (AMD EPYC, Intel Xeon).", "RPBE single point on a slab in our DFT code, with a search for lower electronic states, 2 runs (76 to 79 atoms): 35 to 41 s each on 16 vCPUs (AMD EPYC, Intel Xeon).", "rev-vdW-DF2 force constants of an adsorbate by finite differences in our DFT code (79 atoms): 293 s on 16 vCPUs (AMD EPYC)."]}